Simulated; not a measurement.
{"formula": "PbCu(SO4)(OH)2", "space_group": "P2_1/m", "property": "infrared spectrum", "method": {"name": "r²SCAN+rVV10, from the harmonic vibrations at Γ and the Born charges, with those charges from Berry phases, and with the electronic permittivity in HSE06", "program": "dft", "known_error": "In our tests of r²SCAN on 200 measured infrared and Raman lines of 41 crystals, half of the frequencies were within 1.6% and nine in ten within 7%, soft ones worst, but no intensity was compared with a measurement; none of those tests was on a magnet."}, "notes": ["In our tests HSE06's electronic permittivity was 5% below the measured one in MnO, and 7 to 25% below PBEsol+U's in four oxides.", "By symmetry, the optical modes are 19Ag + 11Bg, seen in Raman spectra alone; and 13Au + 20Bu, seen in infrared spectra alone.", "Only a few kinds of bond are examined in naming a mode's motion, so it may also stretch others.", "The lines are at their harmonic, transverse frequencies. Stability away from Γ wasn't calculated. Intensities are areas, averaged over directions and for a mole of the formula as it's written. A relative one has the largest as 100, and is null where symmetry forbids the line. Brackets give the direction of the field that is absorbed. Only the main shares of the kinetic energy are given.", "Harmonic stretches of bonds to H lie several per cent above the real ones.", "The values leave out spin–orbit coupling.", "The remaining notes are on the crystal's structure and ground state.", "r²SCAN binds monovalent Cu in oxides too weakly against divalent Cu and the metal, by about 0.1 eV for each Cu atom in our test against measurement. So it makes Cu₂O unstable against CuO and Cu, though the real one is stable.", "A non-collinear magnetic order, of which none was calculated, may be lower.", "Without a U, the gap in r²SCAN+rVV10 of a compound with moments on an open d shell can be several times too narrow.", "r²SCAN+rVV10 can choose the wrong magnetic order, or give one to a crystal that really has none."], "caution": "The crystal's structure or ground state is in some doubt; see the notes after the results.", "values": {"infrared_active_lines": 33, "strongest_line_cm-1": 3013, "its_intensity_km_per_mol": 3221, "total_intensity_km_per_mol": 9939, "highest_polar_longitudinal_frequency_cm-1": 3574, "lines": [{"frequency_cm-1": 43, "symmetry": "Bg", "relative_intensity": null, "raman_active": true, "kinetic_energy": "Pb 86%"}, {"frequency_cm-1": 49, "symmetry": "Ag", "relative_intensity": null, "raman_active": true, "kinetic_energy": "Pb 93%"}, {"frequency_cm-1": 60, "symmetry": "Au (∥ b)", "relative_intensity": 0, "raman_active": false, "kinetic_energy": "Cu 48%, Pb 32%, O 19%"}, {"frequency_cm-1": 61, "symmetry": "Bu (⊥ b)", "relative_intensity": 0, "raman_active": false, "kinetic_energy": "Cu 46%, Pb 34%, O 18%"}, {"frequency_cm-1": 79, "symmetry": "Au (∥ b)", "relative_intensity": 3, "raman_active": false, "kinetic_energy": "O 66%, S 17%", "motion": "shifts SO₄ groups"}, {"frequency_cm-1": 80, "symmetry": "Ag", "relative_intensity": null, "raman_active": true, "kinetic_energy": "Pb 89%"}, {"frequency_cm-1": 92, "symmetry": "Bg", "relative_intensity": null, "raman_active": true, "kinetic_energy": "O 84%", "motion": "turns SO₄ groups"}, {"frequency_cm-1": 101, "symmetry": "Au (∥ b)", "relative_intensity": 2, "raman_active": false, "kinetic_energy": "O 89%", "motion": "turns SO₄ groups"}, {"frequency_cm-1": 106, "symmetry": "Bu (⊥ b)", "relative_intensity": 6, "raman_active": false, "kinetic_energy": "O 52%, S 20%, Pb 19%", "motion": "shifts SO₄ groups"}, {"frequency_cm-1": 118, "symmetry": "Bu (⊥ b)", "relative_intensity": 4, "raman_active": false, "kinetic_energy": "O 54%, S 23%, Pb 21%", "motion": "shifts SO₄ groups"}, {"frequency_cm-1": 120, "symmetry": "Ag", "relative_intensity": null, "raman_active": true, "kinetic_energy": "O 68%, S 25%", "motion": "shifts SO₄ groups"}, {"frequency_cm-1": 120, "symmetry": "Au (∥ b)", "relative_intensity": 0, "raman_active": false, "kinetic_energy": "Cu 89%"}, {"frequency_cm-1": 133, "symmetry": "Bu (⊥ b)", "relative_intensity": 0, "raman_active": false, "kinetic_energy": "Cu 62%, O 20%, Pb 16%"}, {"frequency_cm-1": 134, "symmetry": "Bg", "relative_intensity": null, "raman_active": true, "kinetic_energy": "O 79%, S 17%", "motion": "shifts SO₄ groups"}, {"frequency_cm-1": 135, "symmetry": "Ag", "relative_intensity": null, "raman_active": true, "kinetic_energy": "O 78%, S 20%", "motion": "shifts SO₄ groups"}, {"frequency_cm-1": 169, "symmetry": "Au (∥ b)", "relative_intensity": 2, "raman_active": false, "kinetic_energy": "O 96%", "motion": "turns SO₄ groups"}, {"frequency_cm-1": 178, "symmetry": "Ag", "relative_intensity": null, "raman_active": true, "kinetic_energy": "O 80%"}, {"frequency_cm-1": 186, "symmetry": "Au (∥ b)", "relative_intensity": 0, "raman_active": false, "kinetic_energy": "Cu 84%"}, {"frequency_cm-1": 190, "symmetry": "Bu (⊥ b)", "relative_intensity": 0, "raman_active": false, "kinetic_energy": "O 89%", "motion": "turns SO₄ groups"}, {"frequency_cm-1": 222, "symmetry": "Bg", "relative_intensity": null, "raman_active": true, "kinetic_energy": "O 96%", "motion": "turns SO₄ groups"}, {"frequency_cm-1": 233, "symmetry": "Ag", "relative_intensity": null, "raman_active": true, "kinetic_energy": "O 90%", "motion": "shifts OH groups"}, {"frequency_cm-1": 280, "symmetry": "Bu (⊥ b)", "relative_intensity": 1, "raman_active": false, "kinetic_energy": "Cu 58%, O 38%"}, {"frequency_cm-1": 288, "symmetry": "Bu (⊥ b)", "relative_intensity": 0, "raman_active": false, "kinetic_energy": "O 61%, Cu 31%", "motion": "shifts OH groups"}, {"frequency_cm-1": 327, "symmetry": "Bg", "relative_intensity": null, "raman_active": true, "kinetic_energy": "O 98%", "motion": "shifts OH groups"}, {"frequency_cm-1": 350, "symmetry": "Ag", "relative_intensity": null, "raman_active": true, "kinetic_energy": "O 94%", "motion": "shifts OH groups"}, {"frequency_cm-1": 370, "symmetry": "Ag", "relative_intensity": null, "raman_active": true, "kinetic_energy": "O 90%", "motion": "shifts OH groups"}, {"frequency_cm-1": 385, "symmetry": "Bu (⊥ b)", "relative_intensity": 6, "raman_active": false, "kinetic_energy": "O 90%", "motion": "shifts OH groups"}, {"frequency_cm-1": 428, "symmetry": "Ag", "relative_intensity": null, "raman_active": true, "kinetic_energy": "O 99%", "motion": "bends SO₄ groups"}, {"frequency_cm-1": 433, "symmetry": "Bu (⊥ b)", "relative_intensity": 0, "raman_active": false, "kinetic_energy": "O 97%", "motion": "bends SO₄ groups"}, {"frequency_cm-1": 443, "symmetry": "Au (∥ b)", "relative_intensity": 3, "raman_active": false, "kinetic_energy": "O 73%, Cu 24%", "motion": "shifts OH groups"}, {"frequency_cm-1": 447, "symmetry": "Au (∥ b)", "relative_intensity": 2, "raman_active": false, "kinetic_energy": "O 96%", "motion": "bends SO₄ groups"}, {"frequency_cm-1": 462, "symmetry": "Bg", "relative_intensity": null, "raman_active": true, "kinetic_energy": "O 100%", "motion": "bends SO₄ groups"}, {"frequency_cm-1": 482, "symmetry": "Bg", "relative_intensity": null, "raman_active": true, "kinetic_energy": "O 92%", "motion": "shifts OH groups"}, {"frequency_cm-1": 494, "symmetry": "Bu (⊥ b)", "relative_intensity": 4, "raman_active": false, "kinetic_energy": "O 68%, Cu 28%", "motion": "shifts OH groups"}, {"frequency_cm-1": 501, "symmetry": "Au (∥ b)", "relative_intensity": 2, "raman_active": false, "kinetic_energy": "O 72%, Cu 23%", "motion": "shifts OH groups"}, {"frequency_cm-1": 520, "symmetry": "Ag", "relative_intensity": null, "raman_active": true, "kinetic_energy": "O 97%", "motion": "shifts OH groups"}, {"frequency_cm-1": 542, "symmetry": "Bu (⊥ b)", "relative_intensity": 4, "raman_active": false, "kinetic_energy": "O 75%, Cu 23%", "motion": "shifts OH groups"}, {"frequency_cm-1": 586, "symmetry": "Ag", "relative_intensity": null, "raman_active": true, "kinetic_energy": "O 74%, S 26%", "motion": "bends SO₄ groups"}, {"frequency_cm-1": 587, "symmetry": "Bu (⊥ b)", "relative_intensity": 5, "raman_active": false, "kinetic_energy": "O 74%, S 25%", "motion": "bends SO₄ groups"}, {"frequency_cm-1": 593, "symmetry": "Au (∥ b)", "relative_intensity": 3, "raman_active": false, "kinetic_energy": "O 74%, S 26%", "motion": "bends SO₄ groups"}, {"frequency_cm-1": 598, "symmetry": "Bg", "relative_intensity": null, "raman_active": true, "kinetic_energy": "O 76%, S 24%", "motion": "bends SO₄ groups"}, {"frequency_cm-1": 615, "symmetry": "Bu (⊥ b)", "relative_intensity": 5, "raman_active": false, "kinetic_energy": "O 78%, S 21%", "motion": "bends SO₄ groups"}, {"frequency_cm-1": 623, "symmetry": "Ag", "relative_intensity": null, "raman_active": true, "kinetic_energy": "O 82%, S 17%", "motion": "bends SO₄ groups"}, {"frequency_cm-1": 875, "symmetry": "Ag", "relative_intensity": null, "raman_active": true, "kinetic_energy": "H 93%", "motion": "turns OH groups"}, {"frequency_cm-1": 885, "symmetry": "Bu (⊥ b)", "relative_intensity": 5, "raman_active": false, "kinetic_energy": "H 91%", "motion": "turns OH groups"}, {"frequency_cm-1": 900, "symmetry": "Bg", "relative_intensity": null, "raman_active": true, "kinetic_energy": "H 94%", "motion": "turns OH groups"}, {"frequency_cm-1": 917, "symmetry": "Au (∥ b)", "relative_intensity": 0, "raman_active": false, "kinetic_energy": "H 88%", "motion": "turns OH groups"}, {"frequency_cm-1": 966, "symmetry": "Bu (⊥ b)", "relative_intensity": 0, "raman_active": false, "kinetic_energy": "O 99%", "motion": "stretches S–O symmetrically"}, {"frequency_cm-1": 967, "symmetry": "Ag", "relative_intensity": null, "raman_active": true, "kinetic_energy": "O 99%", "motion": "stretches S–O symmetrically"}, {"frequency_cm-1": 1019, "symmetry": "Au (∥ b)", "relative_intensity": 11, "raman_active": false, "kinetic_energy": "H 85%", "motion": "turns OH groups"}, {"frequency_cm-1": 1031, "symmetry": "Bg", "relative_intensity": null, "raman_active": true, "kinetic_energy": "O 53%, S 43%", "motion": "stretches S–O antisymmetrically"}, {"frequency_cm-1": 1035, "symmetry": "Au (∥ b)", "relative_intensity": 37, "raman_active": false, "kinetic_energy": "O 46%, S 39%", "motion": "stretches S–O antisymmetrically"}, {"frequency_cm-1": 1044, "symmetry": "Ag", "relative_intensity": null, "raman_active": true, "kinetic_energy": "O 57%, S 43%", "motion": "stretches S–O antisymmetrically"}, {"frequency_cm-1": 1045, "symmetry": "Bu (⊥ b)", "relative_intensity": 35, "raman_active": false, "kinetic_energy": "O 56%, S 43%", "motion": "stretches S–O antisymmetrically"}, {"frequency_cm-1": 1064, "symmetry": "Bg", "relative_intensity": null, "raman_active": true, "kinetic_energy": "H 90%", "motion": "turns OH groups"}, {"frequency_cm-1": 1119, "symmetry": "Ag", "relative_intensity": null, "raman_active": true, "kinetic_energy": "H 91%", "motion": "turns OH groups"}, {"frequency_cm-1": 1122, "symmetry": "Bu (⊥ b)", "relative_intensity": 19, "raman_active": false, "kinetic_energy": "H 57%, O 27%, S 16%", "motion": "turns OH groups"}, {"frequency_cm-1": 1139, "symmetry": "Ag", "relative_intensity": null, "raman_active": true, "kinetic_energy": "O 53%, S 44%", "motion": "stretches S–O antisymmetrically"}, {"frequency_cm-1": 1164, "symmetry": "Bu (⊥ b)", "relative_intensity": 10, "raman_active": false, "kinetic_energy": "O 37%, H 36%, S 27%", "motion": "stretches S–O antisymmetrically"}, {"frequency_cm-1": 3006, "symmetry": "Ag", "relative_intensity": null, "raman_active": true, "kinetic_energy": "H 93%", "motion": "stretches O–H"}, {"frequency_cm-1": 3013, "symmetry": "Bu (⊥ b)", "relative_intensity": 100, "raman_active": false, "kinetic_energy": "H 94%", "motion": "stretches O–H"}, {"frequency_cm-1": 3553, "symmetry": "Bu (⊥ b)", "relative_intensity": 35, "raman_active": false, "kinetic_energy": "H 94%", "motion": "stretches O–H"}, {"frequency_cm-1": 3566, "symmetry": "Ag", "relative_intensity": null, "raman_active": true, "kinetic_energy": "H 94%", "motion": "stretches O–H"}]}, "structure": {"cell": {"a": 4.628, "b": 5.59, "c": 9.799, "beta": 105.2}, "sites": [["Pb", "2e", 0.0129, 0.25, 0.3434], ["Cu", "2a", 0, 0, 0], ["H", "2e", 0.2464, 0.25, 0.8635], ["H", "2e", 0.6042, 0.25, 0.0555], ["S", "2e", 0.5418, 0.25, 0.6681], ["O", "2e", 0.2191, 0.25, 0.6667], ["O", "2e", 0.2548, 0.25, 0.9639], ["O", "2e", 0.5743, 0.25, 0.5229], ["O", "2e", 0.8268, 0.25, 0.095], ["O", "4f", 0.3179, 0.5325, 0.2534]], "relaxed_in": "r²SCAN+rVV10", "starting_structure": "a measured one from the Crystallography Open Database"}, "ground_state": {"method": "r²SCAN+rVV10", "program": "dft", "energy_above_hull_meV_per_atom": 10, "magnetic_order": "ferromagnetic", "kind_of_order_is_decided_in_this_method": false}, "notes_on_the_results": {"notes": ["The Born charges, as means over directions and each element's atoms, are 3.24 for Pb, 1.83 for Cu, 0.63 for H, 3.96 for S and −1.71 for O. A line's dipole needn't follow from the mean Born charges, since their principal values run from 1.28 to 2.26 for Cu, from 0.15 to 1.80 for H and from −3.18 to −1.03 for O.", "The remaining notes are on the crystal's structure and ground state.", "The magnetic order is undecided, since the lowest states are too close to rank with confidence.", "The gap depends on the order: in r²SCAN+rVV10 and on the same k-points, another state, with opposed spins and no net moment, has a gap that is 0.50 eV wider."]}, "run_times": {"this_property": ["r²SCAN+rVV10 finite-difference Γ-point phonons with their ground state (22 atoms, 75 k-points, spin-polarised): 7.5 min on 16 vCPUs (AMD EPYC).", "r²SCAN+rVV10 single point with Berry-phase polarisation, 42 runs (22 atoms, 126 k-points, spin-polarised): 14 to 36 s each on 16 vCPUs (AMD EPYC), summing to 18 min.", "HSE06 single point (22 atoms, 24 k-points, spin-polarised): 38 s on 16 vCPUs (AMD EPYC).", "HSE06 DFPT permittivity and Born charges with their ground state (22 atoms, 24 k-points, further k-points of its own for the field's response, spin-polarised): 3.2 min on 32 vCPUs (AMD EPYC).", "Together these used 8.6 vCPU-hours."]}}